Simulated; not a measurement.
{"formula": "Sr2AuGa3Sn4", "space_group": "P-4m2", "property": "relaxed structure and formation energy", "method": {"name": "r²SCAN", "program": "dft", "known_error": "On alloys and other crystals with few anions or none in our tests, it missed measured formation enthalpies by 0.05 eV per atom and volumes by 1.5% on average. Its competing phases and elements may have used any of our builds. Put on one zero, their energies agreed within 0.13 meV per atom in nine of ten, but about one magnetic run in fifty ended in another state."}, "notes": ["A learned potential took the relaxation's first steps, and DFT finished it. No distortion of lower symmetry was looked for, except any that an order of spins or orbitals brings, so the crystal may be unstable against one.", "The values with spin–orbit coupling rest on a further run, with no atom moved. All the others leave it out.", "The hull is built from a list of measured and predicted phases of these elements, in the same method. Most of those were relaxed by a learned potential and then loosely by DFT, which in a few left the potential's cell as it was.", "In our tests the cohesive energies of 22 transition metals missed by 0.4 eV per atom on average, and a compound carries its elements' errors in proportion.", "The states at the Fermi level are averaged over about 0.1 eV.", "A label such as Ga1 counts that element's sites, in the structure's order.", "The formation energy is relative to fcc Sr (ferromagnetic in r²SCAN, unlike the real metal; the moments lower that metal by about 8 meV per Sr atom), fcc Au, α-Ga and grey Sn.", "Our list of phases has no other structure of this formula, so none was compared.", "r²SCAN puts grey tin, the reference for Sn, about 0.1 eV per atom too far below white tin, the metal (against the real difference in Mehl et al., arXiv:2010.07168). So a metal's formation energy can be about 0.1 eV too high for each Sn atom, as our fit to measured intermetallics also finds, with a wide scatter. That changes its energy above the hull only where elemental Sn is a competing phase."], "structure": {"cell": {"a": 4.938, "c": 10.651}, "sites": [["Sr", "2g", 0, 0.5, 0.2318], ["Au", "1a", 0, 0, 0], ["Ga", "1b", 0.5, 0.5, 0], ["Ga", "2g", 0, 0.5, 0.6259], ["Sn", "1c", 0.5, 0.5, 0.5], ["Sn", "1d", 0, 0, 0.5], ["Sn", "2g", 0, 0.5, 0.8752]], "relaxed_in": "r²SCAN", "before_relaxation": {"source": "a calculated one from the Alexandria database", "space_group": "P-4m2", "cell": {"a": 4.997, "c": 10.699}, "sites": [["Sr", "2g", 0, 0.5, 0.2325], ["Au", "1a", 0, 0, 0], ["Ga", "1b", 0.5, 0.5, 0], ["Ga", "2g", 0, 0.5, 0.6252], ["Sn", "1c", 0.5, 0.5, 0.5], ["Sn", "1d", 0, 0, 0.5], ["Sn", "2g", 0, 0.5, 0.8754]]}}, "values": {"formation_energy_eV_per_atom": -0.394, "energy_above_hull_meV_per_atom": 84, "cohesive_energy_eV_per_atom": 3.25, "band_gap_eV": 0.0, "states_at_fermi_level_per_eV_per_atom": 0.26, "unenhanced_sommerfeld_coefficient_mJ_per_K2_per_mol_of_atoms": 0.61, "density_g_per_cm3": 6.75, "volume_Å3_per_atom": 25.97, "magnetic_order": "none", "formation_energy_with_spin_orbit_eV_per_atom": -0.395, "band_gap_with_spin_orbit_eV": 0.0, "states_at_fermi_level_with_spin_orbit_per_eV_per_atom": 0.25, "dimensions_of_bonding": 3, "is_polar": false, "nearest_neighbours_Å": {"Ga–Sn": 2.66, "Au–Sn": 2.8, "Sr–Au": 3.49}, "neighbours": {"Sr": "2 Au at 3.49 Å, 6 Ga (2 at 3.49 and 4 at 3.81 Å) and 9 Sn (4 at 3.67, 4 at 3.78 and 1 at 3.80 Å)", "Au": "4 Sn at 2.80 Å, 4 Ga at 3.49 Å and 4 Sr at 3.49 Å", "Ga1": "4 Sn at 2.80 Å, 4 Au at 3.49 Å and 4 Sr at 3.49 Å", "Ga2": "5 Sn (1 at 2.66 and 4 at 2.81 Å) and 4 Sr at 3.81 Å", "Sn1 and Sn2": "4 Ga at 2.81 Å, 4 Sn at 3.49 Å and 4 Sr at 3.78 Å", "Sn3": "3 Ga (1 at 2.66 and 2 at 2.80 Å), 2 Au at 2.80 Å and 5 Sr (4 at 3.67 and 1 at 3.80 Å)"}, "lowest_mixture_of_other_formulas": [{"formula": "SrAuGa3", "space_group": "Cmcm", "share_of_atoms": 0.5, "formation_energy_eV_per_atom": -0.593, "structure_is_by_analogy": true}, {"formula": "SrSn2", "space_group": "P6_3mc", "share_of_atoms": 0.3, "formation_energy_eV_per_atom": -0.604, "structure_is_by_analogy": true}, {"formula": "Sn", "share_of_atoms": 0.2}], "energy_above_that_mixture_meV_per_atom": 84}, "notes_on_the_results": {"notes": ["No moments survive from a start with parallel spins.", "Its electrons could fill whole bands, but these overlap the next by at least 1.76 eV."]}, "run_times": {"relaxation_and_ground_state": ["The learned potential PET-MAD, first guess at the structure, which DFT may not use (10 atoms): 15 s on 4 vCPUs (AMD EPYC).", "r²SCAN single point, 4 runs (10 atoms): from 10 s (128 k-points, light settings) to 25 s (384 k-points) on 4 vCPUs (AMD EPYC), summing to 74 s.", "r²SCAN relaxation, 2 runs (10 atoms): 7 s (144 k-points, 4 steps) and 16 s (384 k-points, 5 steps) on 16 vCPUs (AMD EPYC).", "r²SCAN single point with band energies (10 atoms, 192 k-points, bands at 101 k-points): 16 s on 16 vCPUs (AMD EPYC).", "r²SCAN single point with density of states (10 atoms, 72 k-points, 576-point k-mesh for the density of states): 20 s on 4 vCPUs (AMD EPYC).", "r²SCAN+SOC single point with density of states (10 atoms, 72 k-points, 576-point k-mesh for the density of states): 39 s on 16 vCPUs (AMD EPYC).", "Together these used 28 vCPU-minutes."]}}